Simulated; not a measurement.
{"formula": "BaCr2As2", "space_group": "I4/mmm", "property": "pair of antisites", "of": {"defect": "As and Cr on each other's sites", "charge": 0}, "method": {"name": "r²SCAN supercell, relaxed in a fixed cell", "program": "dft", "known_error": "It wasn't checked against measurement; in our tests larger cells changed it by up to 0.52 eV, and may change it by more where the two atoms aren't neighbours or leave their sites."}, "notes": ["Two nearby atoms of unlike elements, from among As, Ba and Cr, were exchanged in an antiferromagnetic supercell of 50 atoms that repeats every 9.3 Å, and all atoms were relaxed in the fixed cell.", "The remaining notes are on the crystal's structure and ground state.", "r²SCAN can give a metal moments that are too large, or that the real one lacks, and can choose the wrong order.", "r²SCAN's large moments on Cr made several metals' volumes over 5% too large in our tests."], "values": {"energy_to_exchange_two_nearby_atoms_eV": 4.01}, "structure": {"cell": {"a": 4.177, "c": 12.958}, "sites": [["Ba", "2a", 0, 0, 0], ["Cr", "4d", 0, 0.5, 0.25], ["As", "4e", 0, 0, 0.3595]], "relaxed_in": "r²SCAN", "starting_structure": "a calculated one from the Materials Project"}, "ground_state": {"method": "r²SCAN", "program": "dft", "energy_above_hull_meV_per_atom": 0, "magnetic_order": "antiferromagnetic"}, "notes_on_the_results": {"notes": ["The cheapest pair that stays exchanged is As–Cr (2.53 Å), whose exchange takes 4.01 eV.", "The mean distance to the atoms that were nearest to each site goes from 2.53 to 2.68 Å with Cr on As's site (1 As and 3 Cr, which end at 2.50 to 2.88 Å) and from 2.53 to 2.63 Å with As on Cr's site (1 Cr and 3 As, which end at 2.50 to 2.77 Å). The only distance that shortens by 0.4 Å or more, to under 3.6 Å, is As–Cr, from 3.64 to 2.72 Å.", "The exchanged atoms' moments: Cr +3.5 μB, against +3.2 on its own site. Each is counted in a sphere whose size follows the atom's shortest bond, so part of a change can come from that.", "A learned potential (PET-OMat) gave DFT its first guesses, and found no other low minimum by pushing the atoms around this pair, leaving aside any in which it goes back. Also relaxed: Ba–Cr (5.68 Å) from its first guess, 0.70 eV higher; Ba–Cr (5.68 Å) from a pushed guess, 1.27 eV higher. Part of that comparison is only on the relaxation's coarser k-points. Ba–Cr (3.85 Å) and As–Ba (3.47 Å) don't count, since on relaxing one of the two atoms goes back to its own site. But the exchange of Ba–Cr (3.85 Å) then leaves another defect, with an atom of Cr 2.4 Å from the nearest Cr site. That takes only about 3.2 eV, on the relaxation's k-points and with no further check, so the crystal may disorder more easily than its swap suggests. A further pair was relaxed only with that potential, which puts As–Ba (4.66 Å) higher, though it can misrank them."]}, "run_times": {"this_property": ["The learned potential PET-OMat, relaxations of a supercell with an antisite pair, 2 runs (50 atoms): 44 s (3 defect positions) and 78 s (2 defect positions) on 16 vCPUs (AMD EPYC).", "r²SCAN relaxation in a fixed cell, 7 runs (50 atoms, 18 k-points, spin-polarised): from 1.9 min (5 steps) to 7.7 min (21 steps) on 16 vCPUs (AMD EPYC), summing to 33 min.", "r²SCAN single point, 7 runs (spin-polarised): from 66 s (50 atoms, 18 k-points) to 8.6 min (50 atoms, 144 k-points) on 16 vCPUs (AMD EPYC), summing to 22 min.", "r²SCAN single point (10 atoms, 90 k-points, spin-polarised): 22 s on 4 vCPUs (AMD EPYC).", "Together these used 15 vCPU-hours.", "Its runs, timed or not, include those on the perfect crystal."]}}